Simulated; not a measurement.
{"formula": "Er2RuIn", "space_group": "P4/mmm", "property": "plasma frequency and Fermi velocity", "method": {"name": "r²SCAN", "program": "Our DFT code and BoltzTraP2 26.3.1", "known_error": "In our tests on 28 metals, its plasma frequencies missed the measured ones by 13% in the median and were mostly too high, most of all in the magnets Fe and FeSn, at 1.7 and 2.6 times the measured."}, "notes": ["BoltzTraP2 interpolated the bands from 228 irreducible k-points. The sums over the Fermi surface are at 300 K, without spin–orbit coupling. The plasma frequency is Drude's, unscreened. All electrons are taken to have one mean free path λ, which isn't calculated. Correlations that make electrons heavier are left out.", "The remaining notes are on the crystal's structure and ground state.", "Er is calculated as trivalent, with its 4f electrons held in the core, so their moment and levels are left out. Its PAW file is pslibrary's, regenerated with an added f projector that was set by agreement with VASP."], "values": {"plasma_frequency_eV": 4.51, "rms_fermi_velocity_1e5_m_per_s": 6.91, "resistivity_times_mean_free_path_1e-16_ohm_m2": 17.1, "lowest_plasma_frequency_eV": 4.09, "highest_plasma_frequency_eV": 5.25, "resistivity_times_mean_free_path_along_best_axis_1e-16_ohm_m2": 12.5, "resistivity_times_mean_free_path_along_worst_axis_1e-16_ohm_m2": 21.0}, "structure": {"cell": {"a": 3.426, "c": 7.59}, "sites": [["Er", "2g", 0, 0, 0.2116], ["Ru", "1c", 0.5, 0.5, 0], ["In", "1d", 0.5, 0.5, 0.5]], "relaxed_in": "r²SCAN", "starting_structure": "a measured one from the Crystallography Open Database"}, "ground_state": {"method": "r²SCAN", "program": "our DFT code", "energy_above_hull_meV_per_atom": 0, "magnetic_order_without_4f_moments": "none"}, "notes_on_the_results": {"notes": ["The plasma frequency is 4.09 eV in the ab plane and 5.25 along c, with a root mean square of 4.51. On their own k-mesh, these sums have 0.36 states per eV and atom at the Fermi level.", "The resistivity times λ is 21.0 × 10⁻¹⁶ Ω m² in the ab plane and 12.5 along c, with a harmonic mean of 17.1."]}, "run_times": {"this_property": ["Our DFT code, r²SCAN single point with band energies, 3 runs (4 atoms, 486 k-points): from 8 s (bands at 92 k-points) to 15 s (bands at 320 k-points) on 4 vCPUs (AMD EPYC), summing to 35 s.", "BoltzTraP2, band interpolation and Boltzmann transport, 2 runs (4 atoms, 3 bands): 9 s (92 irreducible k-points) and 9 s (228 irreducible k-points) on 4 vCPUs (Intel Xeon).", "Together these used 3.5 vCPU-minutes."]}}